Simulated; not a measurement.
{"formula": "SrMg2Ag", "space_group": "Cmcm", "property": "phonon-limited electrical resistivity", "method": {"name": "Harmonic phonons and their coupling to the electrons by linear response in r²SCAN, without spin–orbit coupling, and then the Boltzmann equation, whose result our own script scales to the converged plasma energy", "program": "dft", "known_error": "In our tests it gave 0.35 to 1.6 times the measured resistivities of 37 compounds, and typically 0.85 times."}, "notes": ["Sr and Mg are ordered here on sites with like surroundings, over which a real sample may mix them at random. The resistivity is the ordered model's. Scattering by disorder is left out, and can far outweigh the phonons', so the disordered alloy's may be many times higher.", "The mesh of phonons stands for a supercell 11 Å wide. The electrons' smearing of 0.4 eV, with which the phonons were calculated, can hide a weak charge-density wave. For the sums over the Fermi surface, the phonons and their coupling were interpolated onto a much denser mesh.", "The resistivity that is given without an axis is the inverse of the conductivity's mean over directions, the mean free path is a mean too, and the plasma energy a root mean square.", "In our tests on 20 superconductors, λ in r²SCAN was typically 1.5 times the value inferred from experiment."], "caution": "Some of these results are doubtful; see the notes after them.", "structure": {"cell": {"a": 4.519, "b": 11.272, "c": 8.503}, "sites": [["Sr", "4c", 0, 0.0536, 0.25], ["Mg", "8f", 0, 0.3395, 0.0579], ["Ag", "4c", 0, 0.7707, 0.25]], "relaxed_in": "r²SCAN", "starting_structure": "a calculated one from the Materials Cloud three-dimensional crystals database, as copied in the data set Massive Atomic Diversity"}, "values": {"resistivity_300K_microohm_cm": 16, "resistivity_by_axis_300K_microohm_cm": {"a": 13, "b": 25, "c": 14}, "resistivity_rise_300K_percent_per_K": 0.36, "resistivity_77K_microohm_cm": 2.8, "resistivity_of_8nm_wire_along_best_of_three_axes_300K_microohm_cm": 26, "current_weighted_mean_free_path_300K_nm": 12, "drude_lifetime_300K_fs": 15, "electronic_thermal_conductivity_by_wiedemann_franz_300K_W_per_m_K": 46, "plasma_energy_eV": 4.5, "plasma_energy_by_axis_eV": {"a": 5.0, "b": 3.6, "c": 4.8}, "root_mean_square_fermi_speed_1e6_m_per_s": 0.62, "states_of_both_spins_at_fermi_level_per_eV_per_atom": 0.55, "electron_phonon_coupling_lambda": 0.29, "transport_electron_phonon_coupling": 0.28, "phonon_energy_below_which_half_of_the_transport_coupling_lies_meV": 14, "phonon_energy_below_which_half_of_the_resistivity_at_77K_lies_meV": 10}, "ground_state": {"method": "r²SCAN", "program": "dft", "energy_above_hull_meV_per_atom": 0, "magnetic_order": "none"}, "notes_on_the_results": {"notes": ["In μΩ cm, the resistivity is 1207 times the transport coupling, λ_tr, over the square of the plasma energy in eV, times 0.97 for how fully 300 K excites the phonons, and times 0.98 for the rest: the current favours the states that scatter least, and the bands change within kT of the Fermi level. The rise with temperature and the value at 77 K are by Ziman's formula, which at 77 K lay 10 to 80% above the full Boltzmann equation in our tests.", "The wire is a square one along c, the best of three directions at right angles, whose walls scatter every electron diffusely. Wires in other directions may differ: in our two tests on cubic metals, they gave up to 7% more in NiAl, and about twice as much in ReO₃.", "The mean free path isn't scaled to the converged plasma energy, and its convergence with the mesh for the Fermi surface wasn't checked. With an eighth of the points on the mesh for the Fermi surface, the resistivity comes out within 1%, and the wire's differs by 1%. The full mesh's density of states is within 3% of the converged one. The phonons' own mesh wasn't refined. At q = (0, 0, 0.5), q = (0, 1, 0), q = (0.5, 0.5, 0) and q = (0.5, 0.5, 0.5) in the reciprocal axes of the cell that is given, where a distortion would double the primitive cell, the phonons are merely interpolated, so an instability there could be missed."]}, "run_times": {"this_property": ["r²SCAN single point, 2 runs (8 atoms): 7 s (48 k-points) and 21 s (432 k-points) on 4 vCPUs (Intel Xeon).", "r²SCAN relaxation, 2 runs (8 atoms, 5 steps): 9 s (240 k-points) and 17 s (432 k-points) on 16 vCPUs (AMD EPYC).", "r²SCAN DFPT electron–phonon coupling with its ground state, Boltzmann resistivity and Eliashberg equations (8 atoms, 162 k-points, 6-point q-mesh, 3,072-point fine k- and q-mesh): 34 min on 60 vCPUs (Intel Xeon).", "Together these used 34 vCPU-hours."]}}